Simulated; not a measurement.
{"material": "amorphous P₁₀Te₆₄Se₂₆", "nominal_atomic_percent": {"P": 10.0, "Se": 26.0, "Te": 64.0}, "how_its_cells_were_made": "A learned potential (a NEP) cooled 6 melts of about 100 atoms (starting temperature 1200 K) at 0.7 K/ps, under 0.3 GPa, and another, PET-MAD, annealed them. VASP, in r²SCAN+rVV10 without spin, then relaxed each glass's atoms and volume at 0 K. The melts were cooled under a load, which was chosen to bring six trial glasses near their measured densities. So fast a quench leaves more disorder than a real glass has, and the composition may really crystallise or unmix.", "cell": "Number 2 of 6. One cell's values scatter about the glass's.", "atoms_in_the_cell": {"P": 10, "Se": 26, "Te": 64}, "structure": {"method": "A learned potential's quench, last relaxed in r²SCAN+rVV10 by our DFT code.", "cubic_cell_side_angstrom": 15.04, "positions_angstrom": {"P": [[12.4, 7.99, 11.32], [5.98, 3.09, 12.97], [3.85, 5.54, 7.9], [10.06, 10.58, 12.22], [11.59, 8.73, 9.37], [9.55, 1.79, 3.52], [8.75, 9.34, 13.63], [12.14, 2.99, 2.27], [10.35, 1.93, 1.39], [9.69, 9.51, 10.27]], "Se": [[2.7, 4.21, 9.2], [9.96, 15.04, 4.64], [5.32, 4.18, 6.75], [4.74, 2.52, 14.72], [13.89, 8.09, 2.88], [8.14, 2.69, 13.23], [2.57, 6.62, 6.48], [2.58, 5.81, 14.69], [13.04, 1.43, 9.22], [10.89, 3.55, 4.13], [5.22, 6.9, 9.06], [12.02, 5.0, 0.97], [14.56, 8.25, 10.73], [9.81, 7.78, 14.73], [7.9, 10.97, 15.04], [8.61, 10.96, 9.01], [6.93, 8.72, 12.41], [10.91, 6.76, 8.64], [8.71, 8.53, 5.57], [12.17, 9.92, 12.6], [2.92, 8.91, 13.49], [7.4, 2.32, 3.59], [5.72, 5.23, 12.52], [5.28, 1.96, 11.1], [8.46, 7.69, 10.66], [11.39, 15.02, 1.0]], "Te": [[1.49, 12.42, 2.12], [7.62, 12.97, 4.58], [14.56, 3.29, 13.92], [5.4, 14.29, 13.99], [14.92, 5.05, 7.99], [11.24, 1.17, 7.38], [1.85, 14.22, 8.98], [14.33, 7.23, 0.42], [6.45, 7.88, 2.37], [1.93, 9.7, 2.49], [1.41, 11.55, 11.05], [6.79, 14.99, 11.59], [1.47, 14.62, 13.58], [8.46, 4.01, 9.42], [15.0, 5.66, 12.49], [3.44, 10.56, 9.32], [13.49, 3.84, 10.0], [14.52, 8.52, 6.24], [4.85, 5.27, 0.69], [3.74, 2.26, 3.77], [1.73, 10.47, 5.72], [14.3, 12.93, 13.4], [5.91, 13.27, 7.72], [10.22, 10.24, 3.1], [4.0, 11.85, 13.41], [3.25, 5.44, 2.98], [12.68, 6.03, 6.42], [12.58, 11.72, 4.17], [14.49, 10.69, 9.38], [10.26, 13.1, 8.41], [0.83, 9.55, 14.86], [6.46, 9.43, 6.19], [2.6, 1.01, 6.9], [8.32, 6.21, 3.47], [3.67, 14.59, 4.3], [13.57, 0.53, 4.03], [10.82, 11.37, 0.61], [14.5, 13.46, 7.85], [11.92, 13.35, 10.58], [0.38, 12.82, 5.15], [12.46, 10.28, 6.54], [8.82, 1.38, 8.75], [1.62, 2.72, 1.93], [0.19, 0.42, 1.7], [3.53, 7.99, 10.75], [5.21, 12.57, 10.36], [11.38, 7.66, 3.15], [7.87, 4.08, 1.62], [11.12, 0.56, 11.96], [14.23, 4.95, 4.13], [4.69, 7.46, 4.6], [13.75, 12.08, 1.08], [11.35, 4.17, 13.71], [5.29, 0.88, 7.7], [8.74, 5.35, 13.81], [5.55, 11.11, 4.12], [14.61, 2.57, 5.59], [9.96, 14.23, 14.06], [5.46, 9.87, 14.76], [0.51, 1.57, 11.93], [2.88, 5.16, 12.17], [7.64, 5.22, 7.1], [4.68, 13.39, 1.92], [7.46, 13.72, 1.93]]}}, "density": {"method": "The volume that VASP's r²SCAN+rVV10 gave after the learned potential's quench.", "known_error": "It was about 4% under the measured density in 32 chalcogenide glasses and films.", "g_per_cm3": 5.14}, "thermal_conductivity": {"method": "Calculated by the harmonic theory of Allen and Feldman, in r²SCAN+rVV10 without spin, by our plane-wave PAW DFT code. That relaxed the cell's atoms again at its volume, to 0.003 eV/Å, and found its force constants by perturbation theory, at 300 eV and Γ. They were interpolated to 4×4×4 wavevectors, with the long-ranged forces of the Born charges. A mode's diffusivity sums its couplings to the others by the heat flux, and we gave that sum's delta function a Gaussian's standard deviation of 0.29 meV, which is four spacings of the lower half of the modes. The modes have Bose–Einstein statistics, and the structure is frozen at every temperature. Anharmonicity, the long free paths of sound waves, any electrons' heat and a film's interfaces are left out.", "known_error": "It usually reads low, and it failed its check on changes. For about 35 chalcogenide glasses and films at room temperature, it gave a median of about 0.75 of the measured value, and 0.6 to 1.15 for eight in ten. Most bulk selenides read about 0.7, as did Ge₂Sb₂Te₅, the best-measured film, while one laboratory's films and two Te-rich glasses mostly read high. It followed the changes among bulk Ge–Ga–Se glasses, but among like tellurides it did worse than assuming none. Other temperatures are unchecked, and many such glasses soften or crystallise below 600 K.", "cautions": ["Some of these results are doubtful; see the notes after them."], "at_300_k_w_per_m_k": 0.141, "along_x_y_and_z_at_300_k_w_per_m_k": [0.13, 0.153, 0.139], "by_temperature_w_per_m_k": {"100 K": 0.133, "150 K": 0.138, "200 K": 0.139, "250 K": 0.14, "300 K": 0.141, "400 K": 0.141, "500 K": 0.142, "600 K": 0.142}, "notes_on_the_results": {"cautions": ["In this cell, some interpolated modes away from Γ are imaginary, and are left out."]}}, "dielectric_response": {"method": "Perturbation theory in r²SCAN+rVV10 by our DFT code, on one shifted k-point, with the ions' part from the harmonic modes at Γ. One soft mode can dominate that part in a cell.", "known_error": "These weren't checked against measurements, and defect levels in a quenched cell's gap can inflate them. In 99 chalcogenide cells the electronic constant was a median 6% above that of a method in VASP, and the static one 9%. In this cell, the program warned that the k-points may be too few for this response.", "electronic_dielectric_constant": 16.6, "static_dielectric_constant": 40.6, "mean_born_charges_e": {"P": 1.28, "Se": -1.52, "Te": 0.42}}, "run_times": ["r²SCAN+rVV10 relaxation, perturbation theory with a field and Allen–Feldman sums in our DFT code (100 atoms): 3,175 s on 16 vCPUs (AMD EPYC)."]}